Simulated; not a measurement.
{"formula": "Sn5F12", "space_group": "P2_1/c", "property": "refractive index and optical absorption", "method": {"name": "r²SCAN by independent particles, moved to HSE06's gap, without excitons, local fields, phonons or spin–orbit coupling", "program": "dft", "known_error": "In our tests on 54 crystals with direct gaps over 1.2 eV, it missed the refractive index measured below the gap by 3% on average, while Abbe numbers were about a quarter too high, and absorption near the edge was often only half the measured."}, "notes": ["The onsets rest on HSE06's gap, which is too narrow in such halides, and leave out excitons, which lower a real edge and so take back part of that error. In our tests on five, that gap lay from 1.5 eV under the measured edge of absorption to 0.3 above it.", "Coordinates of k are in the reciprocal axes of the conventional cell.", "The remaining notes are on the crystal's structure and ground state.", "The gap of a halide in r²SCAN is typically 25 to 35% too narrow, by our tests."], "structure": {"cell": {"a": 8.947, "b": 7.901, "c": 8.061, "beta": 95.1}, "sites": [["Sn", "2a", 0, 0, 0], ["Sn", "4e", 0.2017, 0.0561, 0.5977], ["Sn", "4e", 0.4096, 0.6285, 0.6722], ["F", "4e", 0.0613, 0.1352, 0.1958], ["F", "4e", 0.1407, 0.6805, 0.5892], ["F", "4e", 0.1709, 0.0984, 0.8884], ["F", "4e", 0.3384, 0.555, 0.8995], ["F", "4e", 0.3546, 0.6175, 0.2352], ["F", "4e", 0.3892, 0.2109, 0.6612]], "relaxed_in": "r²SCAN", "starting_structure": "a guess, made by putting other elements into another crystal's structure, and relaxing or resizing it with learned potentials"}, "values": {"refractive_index_at_long_wavelengths": 1.73, "electronic_permittivity": 2.99, "refractive_index_at_589_nm": 1.77, "refractive_index_at_589_nm_by_polarisation": {"along b": 1.76, "at 21° from c": 1.76, "at 16° from a": 1.79}, "birefringence_at_long_wavelengths": 0.024, "birefringence_at_589_nm": 0.029, "abbe_number": 26, "onset_of_direct_absorption_at_1_per_μm_eV": 4.68, "onset_above_band_gap_eV": 0.08, "onset_of_direct_absorption_at_10_per_μm_eV": 5.35, "direct_absorption_at_589_nm_per_μm": 0, "efficiency_of_an_ideal_solar_cell_0.5_μm_thick_by_direct_absorption_percent": 0.0}, "ground_state": {"method": "r²SCAN", "program": "dft", "energy_above_hull_meV_per_atom": 8, "magnetic_order": "none"}, "notes_on_the_results": {"notes": ["Every transition is moved up by 0.70 eV, which makes the least direct gap 4.65 eV, as in HSE06. The band gap in HSE06 is 4.60 eV, and without phonons nothing is absorbed between the two.", "The transition across r²SCAN's least direct gap, at the zone-boundary point k = (0.5, 0.5, −0.5), is forbidden or nearly so: its Kane energy 2|p|²/m is under 0.01 eV. The first transition at that point whose mean Kane energy is 1 eV or more lies 0.92 eV higher.", "The polarisations' onsets lie close together: their spread, from where one reaches 1 per μm to where all do, is 0.03 eV.", "Up to 12 eV, the mean ε₂, smoothed by 0.1 eV, has a peak of 5.2 at 6.3 eV."]}, "run_times": {"this_property": ["HSE06 single point with band energies (34 atoms, 12 k-points, bands at 9 k-points): 45 s on 16 vCPUs (AMD EPYC).", "r²SCAN single point with independent-particle optics (34 atoms, 36 k-points, 18-point k-mesh for the optics, 269 bands, k·p interpolation between the k-points): 47 s on 16 vCPUs (AMD EPYC).", "r²SCAN single point with independent-particle optics (34 atoms, 36 k-points, 1 k-point for the optics, 63 empty bands): 21 s on 16 vCPUs (AMD EPYC).", "Together these used 30 vCPU-minutes."]}}